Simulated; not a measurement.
{"formula": "SrCu2OSe", "space_group": "Cmcm", "property": "relaxed structure and formation energy", "method": {"name": "r²SCAN", "program": "dft", "known_error": "On compounds other than oxides and halides in our tests, it missed measured formation enthalpies by 0.06 eV per atom and volumes by 1.6% on average. Its competing phases and elements may have used any of our builds. Put on one zero, their energies agreed within 0.13 meV per atom in nine of ten, but about one magnetic run in fifty ended in another state."}, "notes": ["A learned potential took the relaxation's first steps, and DFT finished it. No distortion of lower symmetry was looked for, except any that an order of spins or orbitals brings, so the crystal may be unstable against one.", "The hull is built from a list of measured and predicted phases of these elements, in the same method. Most of those were relaxed by a learned potential and then loosely by DFT, which in a few left the potential's cell as it was.", "In our tests the cohesive energies of 22 transition metals missed by 0.4 eV per atom on average, and a compound carries its elements' errors in proportion.", "Our list of phases has no other structure of this formula, so none was compared.", "r²SCAN binds monovalent Cu in oxides too weakly against divalent Cu and the metal, by about 0.1 eV for each Cu atom in our test against measurement. So it makes Cu₂O unstable against CuO and Cu, though the real one is stable.", "r²SCAN puts Cu's and Ag's filled d levels too high, so such a compound's gap is typically 0.6 to 1.1 eV too narrow, and can close."], "caution": "Some of these results are doubtful; see the notes after them.", "values": {"formation_energy_eV_per_atom": -1.238, "energy_above_hull_meV_per_atom": 92, "cohesive_energy_eV_per_atom": 4.23, "band_gap_eV": 0.0, "states_at_fermi_level_per_eV_per_atom": 0.004, "unenhanced_sommerfeld_coefficient_mJ_per_K2_per_mol_of_atoms": 0.01, "density_g_per_cm3": 6.42, "volume_Å3_per_atom": 16.02, "magnetic_order": "none", "dimensions_of_bonding": 3, "is_polar": false, "nearest_neighbours_Å": {"Cu–O": 2.02, "Cu–Se": 2.48, "Sr–O": 2.64}, "neighbours": {"Sr": "4 O at 2.64 Å and 3 Se (1 at 3.18 and 2 at 3.29 Å)", "Cu": "1 O at 2.02 Å, 3 Se (2 at 2.48 and 1 at 2.49 Å) and 3 Cu (1 at 2.78 and 2 at 2.82 Å) [CuOSe₃ tetrahedron, angles 99 to 116°]", "O": "2 Cu at 2.02 Å (180° apart) and 4 Sr at 2.64 Å", "Se": "6 Cu (4 at 2.48 and 2 at 2.49 Å) and 3 Sr (1 at 3.18 and 2 at 3.29 Å)"}, "shortest_distances_of_other_pairs_Å": {"Sr–Cu": 3.32, "Sr–Sr": 3.7}, "lowest_mixture_of_other_formulas": [{"formula": "Sr2Cu3O2Se2", "space_group": "I4/mmm", "share_of_atoms": 0.9, "formation_energy_eV_per_atom": -1.478, "structure_is_from": "Alexandria"}, {"formula": "Cu", "share_of_atoms": 0.1}], "energy_above_that_mixture_meV_per_atom": 92}, "structure": {"cell": {"a": 3.767, "b": 11.75, "c": 7.24}, "sites": [["Sr", "4c", 0, 0.4666, 0.25], ["Cu", "8f", 0, 0.168, 0.058], ["O", "4a", 0, 0, 0], ["Se", "4c", 0, 0.7375, 0.25]], "relaxed_in": "r²SCAN", "before_relaxation": {"source": "a calculated one from the Alexandria database", "space_group": "Cmcm", "cell": {"a": 3.785, "b": 11.839, "c": 7.331}, "sites": [["Sr", "4c", 0, 0.4675, 0.25], ["Cu", "8f", 0, 0.1687, 0.0562], ["O", "4a", 0, 0, 0], ["Se", "4c", 0, 0.7375, 0.25]]}}, "notes_on_the_results": {"notes": ["The states at the Fermi level are averaged over about 0.1 eV. The mesh of k-points doesn't resolve so few, so they and the Sommerfeld coefficient are only rough.", "Through its 4 O and 3 Se, Sr shares faces with 2 Sr, edges with 2 Sr and 10 Cu, and corners with 8 Sr and 6 Cu. Through its 1 O and 3 Se, Cu shares edges with 5 Sr and 3 Cu, and corners with 3 Sr and 10 Cu (Cu–Se/O–Cu 99 to 180°).", "The formation energy is relative to fcc Sr (ferromagnetic in r²SCAN, unlike the real metal; the moments lower that metal by about 8 meV per Sr atom), fcc Cu, O₂ molecules and trigonal Se.", "No lower state came from starting with parallel spins.", "Any gap is under 0.05 eV, as the valence and conduction bands touch or nearly do. They are at most 0.01 eV apart."]}, "run_times": {"relaxation_and_ground_state": ["The learned potential PET-MAD, first guess at the structure, which DFT may not use (10 atoms): 14 s on 4 vCPUs (AMD EPYC).", "r²SCAN single point, 5 runs (10 atoms): from 12 s (72 k-points, spin-polarised) to 22 s (540 k-points) on 4 vCPUs (AMD EPYC), summing to 84 s.", "r²SCAN relaxation (10 atoms, 240 k-points, 6 steps): 13 s on 16 vCPUs (AMD EPYC).", "r²SCAN single point with band energies, 2 runs (10 atoms, 288 k-points): 17 s (bands at 245 k-points) and 20 s (bands at 794 k-points) on 16 vCPUs (AMD EPYC).", "r²SCAN single point with band energies, 2 runs (10 atoms, 288 k-points): 16 s (bands at 11 k-points) and 20 s (bands at 8 k-points) on 4 vCPUs (AMD EPYC).", "Together these used 22 vCPU-minutes."]}}